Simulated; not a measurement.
{"formula": "TbCu3Fe4O12", "space_group": "Im-3", "property": "band gap and magnetic moments under pressure", "method": {"name": "r²SCAN+U (U = 2.5 eV on Fe), from cells of slightly less and more volume with the shape and atoms relaxed, at 0 K", "program": "our DFT code", "known_error": "In our tests of r²SCAN on nine mostly stiff crystals without moments, the gap's dE/d ln V was on average 1.0 eV from the measured one and its dE/dP 7 meV per GPa, though a soft crystal's error per GPa can be many times that, and those tests say nothing of a magnet's slopes; none of those tests used our PAW files with 4f in the core."}, "notes": ["With 4f held in the core, the band edges are those of the other electrons, and the real crystal may have a 4f level between them.", "The remaining notes are on the crystal's structure and ground state.", "The measured crystal that matches it was made under high pressure, and may be only metastable at normal pressure.", "Tb is calculated as trivalent, with its 4f electrons held in the core, so their moment and levels are left out. Its PAW file is pslibrary's, regenerated with an added f projector that was set by agreement with VASP.", "r²SCAN binds monovalent Cu in oxides too weakly against divalent Cu and the metal, by about 0.1 eV for each Cu atom in our test against measurement. So it makes Cu₂O unstable against CuO and Cu, though the real one is stable. Tb's filled 4f level can really lie above the anions' bands, and narrow the gap greatly.", "In our tests on oxides, the gap in r²SCAN with a U missed measured ones by 0.5 eV on average, and was about as often too wide as too narrow.", "r²SCAN+U can choose the wrong magnetic order, or give one to a crystal that really has none."], "values": {"gap_slope_with_pressure_meV_per_GPa": -7.0, "gap_slope_with_log_volume_eV": 1.48, "least_direct_gap_slope_with_log_volume_eV": 1.66, "log_moment_slope_with_log_volume": 0.14, "hydrostatic_bulk_modulus_GPa": 212}, "structure": {"cell": {"a": 7.367}, "sites": [["Tb", "2a", 0, 0, 0], ["Cu", "6b", 0, 0.5, 0.5], ["Fe", "8c", 0.25, 0.25, 0.25], ["O", "24g", 0, 0.1649, 0.3086]], "relaxed_in": "r²SCAN+U (U = 2.5 eV on Fe)", "starting_structure": "a measured one from the Crystallography Open Database"}, "ground_state": {"method": "r²SCAN+U", "program": "our DFT code", "energy_above_hull_meV_per_atom": 19, "band_gap_eV": 0.97, "magnetic_order_without_4f_moments": "antiferromagnetic"}, "notes_on_the_results": {"notes": ["With 2% less and more volume (steps of 0.02 in ln V), and the shape and atoms relaxed, in the same magnetic order, the pressure changes by +4.42 and −4.05 GPa, which is a bulk modulus of 212 GPa.", "The r²SCAN+U gap changes by −33 meV when squeezed and by +26 meV when stretched, so dE/d ln V is 1.48 eV and dE/dP is −7.0 meV per GPa.", "The least direct gap changes by −35 meV when squeezed and by +31 meV when stretched, so its dE/d ln V is 1.66 eV and its dE/dP is −7.8 meV per GPa.", "The integral of the spin density's size, which is 0.88 μB per atom, changes by −0.28% when squeezed and by +0.26% when stretched, so d ln m/d ln V is 0.14."]}, "run_times": {"this_property": ["Our DFT code, r²SCAN+U relaxation in a fixed cell, 3 runs (40 atoms, 5×5×5 k-mesh, spin-polarised): from 31 s (1 step) to 32 s (3 steps) on 16 vCPUs (AMD EPYC), summing to 94 s.", "Our DFT code, r²SCAN+U single point with band energies, 3 runs (40 atoms, 5×5×5 k-mesh, bands at 21 k-points, spin-polarised): 27 to 32 s each on 16 vCPUs (AMD EPYC), summing to 88 s.", "Together these used 49 vCPU-minutes."]}}